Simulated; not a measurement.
{"formula": "BaCuAl", "space_group": "P4/nmm", "property": "one free layer's structure and bands, and the energy to peel it off the crystal", "method": {"name": "r²SCAN+rVV10", "program": "dft", "known_error": "In our tests its exfoliation energies lay within the wide scatter of measurements for three crystals and 35% under the one measurement for a fourth, and of gapless layers only graphene has been compared, whose work function it put 0.3 eV too low."}, "notes": ["The layer's values leave out spin–orbit coupling.", "The layer was relaxed with about 14 Å of vacuum between its images, keeping its symmetry, and wasn't tested for distortions or unstable vibrations. Its cell is converged to about 0.3% by its stress, with any steps made between relaxations in fixed cells.", "The space group and the ground state are the bulk crystal's, as are the sizes of the errors in the later notes, though their warnings about the method hold for the layer too."], "caution": "Some of these results are doubtful; see the notes after them.", "values": {"exfoliation_energy_meV_per_Å2": 34.1, "exfoliation_energy_meV_per_atom": 100, "layer_band_gap_eV": 0.0, "layer_states_at_fermi_level_per_eV_per_atom": 0.7, "layer_work_function_eV": 2.18, "layer_magnetic_order": "none", "layer_thickness_between_outermost_nuclei_Å": 5.68, "layer_strain_when_freed_percent": 0.0, "layer_spacing_in_the_crystal_Å": 9.76, "shortest_contact_between_layers_Å": 4.92}, "structure": {"free_layer": {"layer_group_in_its_standard_setting": "p4/nmm", "cell": {"a": 4.201, "b": 4.201, "gamma": 90.0}, "columns": ["element", "x", "y", "height_Å"], "atoms": [["Ba", 0.5, 0.5, -2.841], ["Ba", 0.0, 0.0, 2.841], ["Cu", 0.0, 0.0, -1.322], ["Cu", 0.5, 0.5, 1.322], ["Al", 0.0, 0.5, 0.0], ["Al", 0.5, 0.0, 0.0]], "relaxed_in": "r²SCAN+rVV10"}, "bulk_crystal": {"origin_choice": 2, "cell": {"a": 4.201, "c": 9.759}, "sites": [["Ba", "2c", 0.25, 0.25, 0.2987], ["Cu", "2c", 0.25, 0.25, 0.8671], ["Al", "2a", 0.75, 0.25, 0]], "relaxed_in": "r²SCAN+rVV10", "starting_structure": "a calculated one from the Alexandria database"}}, "ground_state": {"method": "r²SCAN+rVV10", "program": "dft", "energy_above_hull_meV_per_atom": 56, "magnetic_order": "ferromagnetic", "kind_of_order_is_decided_in_this_method": false}, "notes_on_the_results": {"notes": ["Those differ slightly, which adds to the error of any difference between the runs, and can by itself fail a check.", "The crystal's moments died in the free layer, and its values are without them. A run can lose moments even where they would lower its energy, so the layer may still be magnetic.", "The shortest contact between the crystal's layers is Ba–Ba, which may be partly a chemical bond, unlike those in the van der Waals crystals of our tests.", "The remaining notes are on the crystal's structure and ground state.", "The magnetic order is undecided, since no order with opposed spins was tried. DFT often gives a metal weak moments that the real one lacks, so this one's may not be real."]}, "run_times": {"this_property": ["r²SCAN+rVV10 single point, 2 runs (6 atoms, 1,183 k-points, spin-polarised): 10 to 20 s each on 16 vCPUs (AMD EPYC).", "r²SCAN+rVV10 single point, 5 runs (6 atoms, 169 k-points, cell with vacuum): from 18 s to 5.1 min (spin-polarised) on 4 vCPUs (AMD EPYC), summing to 9.4 min.", "r²SCAN+rVV10 relaxation in a fixed cell, 2 runs (6 atoms, 169 k-points, cell with vacuum, 4 steps): 24 to 26 s each on 16 vCPUs (AMD EPYC).", "r²SCAN+rVV10 single point with band energies (6 atoms, 169 k-points, bands at 77 k-points, cell with vacuum): 14 s on 16 vCPUs (AMD EPYC).", "Together these used 63 vCPU-minutes."]}}